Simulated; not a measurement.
{"formula": "YSc2In3Se6", "space_group": "C2/m", "property": "point defect", "of": {"defect": "N on Se's site", "site": ["Se", "8j", 0.2414, 0.1733, 0.2053]}, "method": {"name": "r²SCAN+rVV10 supercell at one k-point, searched from several starting structures in PBEsol, corrected for its size, and set against HSE06's band edges", "program": "VASP 6.6.1, with our DFT code for the band edges and the permittivity, and pydefect 0.10.1 for the correction", "known_error": "Twenty-four acceptors' levels were 0.26 eV from measured ones on average, and mostly too deep; formation energies were 0.5 eV off for Schottky and Frenkel pairs, nearly all in halides, and a like calculation of neutral oxygen vacancies was 0.8 eV off."}, "notes": ["N₂ is taken as no richer than at 1000 K and 1 bar, and all else is at 0 K.", "Only the nearest neighbours are listed, so longer bonds may be left out."], "caution": "Some of these results are doubtful; see the notes after them.", "structure": {"cell": {"a": 6.879, "b": 11.895, "c": 7.959, "beta": 106.67}, "sites": [["Y", "2a", 0, 0, 0], ["Sc", "4g", 0, 0.3332, 0], ["In", "2d", 0, 0.5, 0.5], ["In", "4h", 0, 0.1625, 0.5], ["Se", "4i", 0.2799, 0, 0.7994], ["Se", "8j", 0.2414, 0.1733, 0.2053]], "relaxed_in": "r²SCAN+rVV10", "starting_structure": "a calculated one from the Alexandria database"}, "values": {"host_band_gap_eV": 0.73, "stable_charges": [0, -1], "transition_levels": [{"charges": "0/-1", "above_valence_band_eV": 0.0, "below_conduction_band_eV": 0.73, "kind": "shallow acceptor"}], "formation_energy_with_fermi_level_at_valence_band_top_eV": {"0": 1.01, "-1": 1.01}, "formation_energy_with_fermi_level_in_mid_gap_eV": 0.64, "growth_for_these_energies": {"favours_the_defect": "most", "chemical_potentials_from_elements_at_0_K_eV": {"N": -1.53, "Se": -1.31}, "in_equilibrium_with": ["the phases into which the crystal would decompose, in its place", "elemental In", "solid InSe from the Materials Project", "solid Sc₂Se₃ from the Materials Project", "solid ScN from the Materials Project"]}}, "ground_state": {"method": "r²SCAN+rVV10", "program": "our DFT code", "energy_above_hull_meV_per_atom": 40, "magnetic_order": "none"}, "notes_on_the_results": {"notes": ["Charges from +1 to −1 were calculated, in a supercell of 48 atoms whose images lie 11.2 Å apart. There, at one mean-value k-point, away from Γ, VASP relaxed ten defect structures with PBEsol, and then, with r²SCAN+rVV10, the best at each charge that the defect held. A relaxation stops, often at its first step in the second functional, once it is predicted to gain under 4 meV more in the first or 8 meV in the second, and that gain is counted. One that runs out of steps may have up to 50 meV left. The size correction (after Kumagai and Oba) uses a static permittivity of 30 to 54 by axis. Of two sites it is on the one that is lowest at a charge of −1, by 0.02 eV in PBEsol. Its other charges were started only there, and on another site its levels may differ.", "Aligned by the mean electrostatic potential, HSE06's valence-band top lies 0.09 eV below r²SCAN+rVV10's, and its conduction-band bottom 0.18 eV above r²SCAN+rVV10's, whose gap is 0.46 eV with the supercell's settings. Unless it is said below, a deep level stays put while those edges move, so its depth changes by that edge's shift.", "The level (0/−1) is shallow: no deeper state of its hole was found by a search that began in PBEsol, and a hydrogen-like model with a calculated band mass of 0.22 free-electron masses binds it by under 0.01 eV.", "At a charge of −1, it has 2 Sc at 2.06 Å, 1 Y at 2.26 Å and 1 In at 2.39 Å, where Se had 2 Sc at 2.74 Å, 1 Y at 2.85 Å and 3 In at 3.18 to 3.24 Å (of which 2 In are now 4.04 Å away), and lies 0.9 Å off the site, and one In atom has moved 1.4 Å towards the defect's site.", "These energies put the crystal 40 meV per atom above its competing phases of other formulas, so it is taken as level with them, which narrows the chemical potentials' range or fixes them.", "With the Fermi level at the valence-band top, the formation energy is 3.80 eV at a charge of +1. By these runs that charge is never stable, and in a larger cell the defect may not keep it.", "The remaining notes are on the crystal's structure and ground state.", "In r²SCAN+rVV10, a gap as narrow as this crystal's is often half the real one, or less."]}, "run_times": {"this_property": ["Our DFT code, r²SCAN single point (12 atoms, 30 k-points): 13 s on 4 vCPUs (AMD EPYC).", "Our DFT code, r²SCAN single point (12 atoms, 160 k-points): 11 s on 16 vCPUs (AMD EPYC).", "Our DFT code, r²SCAN single point with band energies, 2 runs (12 atoms, 84 k-points): 10 s (bands at 36 k-points) and 17 s (bands at 135 k-points) on 16 vCPUs (AMD EPYC).", "Our DFT code, HSE06 single point with band energies (12 atoms, 48 k-points, bands at 4 k-points): 3.6 min on 16 vCPUs (AMD EPYC).", "Our DFT code, r²SCAN single point with band energies (12 atoms, 63 k-points, bands at 4 k-points): 14 s on 4 vCPUs (AMD EPYC).", "Our DFT code, r²SCAN DFPT Γ-point phonons, permittivity and Born charges with their ground state (12 atoms, 84 k-points, 525-point k-mesh for the density and further k-points of its own for the field's response): 5.2 min on 16 vCPUs (AMD EPYC).", "pydefect, finite-size charge corrections, 9 runs: 2 to 3 s each on 4 vCPUs, summing to 20 s.", "Its runs, timed or not, include those on the perfect crystal, and any on an element, but not those behind its hull of competing phases."]}}